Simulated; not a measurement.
{"formula": "La2Fe2Sn2C", "space_group": "C2/m", "property": "relaxed structure and formation energy", "method": {"name": "r²SCAN", "program": "dft", "known_error": "On magnetic metals in our tests, it missed measured formation enthalpies by 0.08 eV per atom and volumes by 2% on average. Its competing phases and elements may have used any of our builds. Put on one zero, their energies agreed within 0.13 meV per atom in nine of ten, but about one magnetic run in fifty ended in another state."}, "notes": ["A learned potential took the relaxation's first steps, and DFT finished it. No distortion of lower symmetry was looked for, except any that an order of spins or orbitals brings, so the crystal may be unstable against one.", "The values with spin–orbit coupling rest on a further run, with no atom moved and the spins started along c. All the others leave it out.", "The hull is built from a list of measured and predicted phases of these elements, in the same method. Most of those were relaxed by a learned potential and then loosely by DFT, which in a few left the potential's cell as it was.", "In our tests the cohesive energies of 22 transition metals missed by 0.4 eV per atom on average, and a compound carries its elements' errors in proportion.", "Our list of phases has no other structure of this formula, so none was compared.", "r²SCAN puts the magnetic metals Cr, Fe and Co too low in energy beside many of their compounds, so one that has been made can seem unstable, most of all where that element is among its competing phases. In our tests, the formation energies of CoSb, Co₂P, Zr₂Co, HfCo₂, FeGe, FeSi and Cr₃Si lay about 0.1 to 0.2 eV per atom above measured ones, but those of Pt's alloys with Cr or Fe (CrPt₃, FePt, FePt₃ and Fe₃Pt) lay about as far below. r²SCAN puts grey tin, the reference for Sn, about 0.1 eV per atom too far below white tin, the metal (against the real difference in Mehl et al., arXiv:2010.07168). So a metal's formation energy can be about 0.1 eV too high for each Sn atom, as our fit to measured intermetallics also finds, with a wide scatter. That changes its energy above the hull only where elemental Sn is a competing phase.", "r²SCAN can give a metal moments that are too large, or that the real one lacks, and can choose the wrong order."], "caution": "Some of these results are doubtful; see the notes after them.", "values": {"formation_energy_eV_per_atom": -0.423, "energy_above_hull_meV_per_atom": 102, "cohesive_energy_eV_per_atom": 4.9, "band_gap_eV": 0.0, "states_at_fermi_level_per_eV_per_atom": 0.17, "unenhanced_sommerfeld_coefficient_mJ_per_K2_per_mol_of_atoms": 0.4, "density_g_per_cm3": 7.0, "volume_Å3_per_atom": 21.64, "magnetic_order": "antiferromagnetic", "kind_of_order_is_decided_in_this_method": true, "net_moment_μB_per_formula_unit": 0.0, "formation_energy_with_spin_orbit_eV_per_atom": -0.425, "band_gap_with_spin_orbit_eV": 0.0, "states_at_fermi_level_with_spin_orbit_per_eV_per_atom": 0.17, "dimensions_of_bonding": 3, "is_polar": false, "nearest_neighbours_Å": {"Fe–C": 1.81, "Fe–Sn": 2.59, "La–C": 2.82}, "neighbours": {"La": "2 C at 2.82 Å (102° apart), 6 Fe at 3.21 to 3.68 Å, 5 Sn (1 at 3.36, 2 at 3.43 and 2 at 3.46 Å) and 1 La at 3.55 Å [1 more Sn at 3.72 Å]", "Fe": "1 C at 1.81 Å, 3 Sn (2 at 2.59 and 1 at 2.69 Å), 6 La at 3.21 to 3.68 Å and 3 Fe (2 at 3.51 and 1 at 3.62 Å)", "Sn": "3 Fe (2 at 2.59 and 1 at 2.69 Å), 1 Sn at 3.16 Å and 5 La (1 at 3.36, 2 at 3.43 and 2 at 3.46 Å) [1 more La at 3.72 Å]", "C": "2 Fe at 1.81 Å (180° apart) and 4 La at 2.82 Å [CFe₂La₄ octahedron, angles 78 to 102°]"}, "lowest_mixture_of_other_formulas": [{"formula": "LaSn", "space_group": "Cmcm", "share_of_atoms": 0.571, "formation_energy_eV_per_atom": -0.919, "structure_is_from": "the Materials Project"}, {"formula": "Fe", "share_of_atoms": 0.286}, {"formula": "C", "share_of_atoms": 0.143}], "energy_above_that_mixture_meV_per_atom": 102}, "structure": {"cell": {"a": 11.735, "b": 4.377, "c": 7.588, "beta": 128.97}, "sites": [["La", "4i", 0.4474, 0, 0.1744], ["Fe", "4i", 0.1816, 0, 0.2726], ["Sn", "4i", 0.1681, 0, 0.6138], ["C", "2a", 0, 0, 0]], "relaxed_in": "r²SCAN", "before_relaxation": {"source": "a calculated one from the Alexandria database", "space_group": "C2/m", "cell": {"a": 11.786, "b": 4.325, "c": 7.542, "beta": 129.63}, "sites": [["La", "4i", 0.4501, 0, 0.1752], ["Fe", "4i", 0.1778, 0, 0.2775], ["Sn", "4i", 0.1711, 0, 0.6178], ["C", "2a", 0, 0, 0]]}}, "notes_on_the_results": {"notes": ["The states at the Fermi level are averaged over about 0.1 eV. Its bands overlap so little that this average may be what gives it most of them, so they and the Sommerfeld coefficient are only rough.", "The formation energy is relative to double hcp La, ferromagnetic bcc Fe, grey Sn and graphite.", "In its magnetic order, a distortion strains the crystal by up to 0.5% and shifts atoms by up to 0.02 Å, which is averaged out in the structure that is given.", "It has no gap, as the valence and conduction bands overlap, by at least 0.15 eV.", "With spin–orbit coupling it has no gap, as the valence and conduction bands overlap by at least 0.14 eV. Without it there is none, as they overlap by at least 0.15 eV. The two overlaps come from different k-points, so a change in them needn't all be the coupling's."]}, "run_times": {"relaxation_and_ground_state": ["The learned potential PET-OMat, first guess at the structure, which DFT may not use (7 atoms): 13 s on 4 vCPUs (AMD EPYC).", "r²SCAN single point, 17 runs (7 atoms): from 14 s (240 k-points, light settings) to 48 s (240 k-points, spin-polarised, light settings) on 4 vCPUs, summing to 7.3 min.", "r²SCAN single point, 26 runs (spin-polarised): from 7 s (14 atoms, 120 k-points, light settings) to 62 s (28 atoms, 192 k-points) on 16 vCPUs, summing to 8.2 min.", "r²SCAN relaxation, 6 runs (spin-polarised): from 22 s (14 atoms, 140 k-points, 6 steps) to 2.8 min (28 atoms, 75 k-points, 6 steps) on 16 vCPUs, summing to 6.5 min.", "r²SCAN single point (14 atoms, 120 k-points, spin-polarised, light settings): 25 s on 16 vCPUs (AMD EPYC).", "r²SCAN single point with band energies, 3 runs (14 atoms, 384 k-points, spin-polarised): from 66 s (bands at 15 k-points) to 3.3 min (bands at 90 k-points) on 16 vCPUs, summing to 5.9 min.", "r²SCAN single point with density of states (14 atoms, 75 k-points, 600-point k-mesh for the density of states, spin-polarised): 35 s on 16 vCPUs (AMD EPYC).", "r²SCAN+SOC single point with density of states (14 atoms, 75 k-points, 600-point k-mesh for the density of states): 20 min on 16 vCPUs (AMD EPYC).", "r²SCAN+SOC single point with band energies (14 atoms, 75 k-points, bands at 15 k-points): 68 s on 16 vCPUs (AMD EPYC).", "Together these used 12 vCPU-hours."]}}